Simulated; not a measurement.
{"formula": "MnIn12", "space_group": "Im-3", "property": "electric field gradients and quadrupole couplings", "method": {"name": "r²SCAN", "program": "dft", "known_error": "In our tests on 74 crystals, none a known magnet or with a U, 83 quadrupole couplings lay typically 10% from the measured ones, but small ones can be far off, and in four salts with nearly degenerate d orbitals Fe's Mössbauer splittings were mostly 1.6 to 3 times too large."}, "notes": ["The gradients are for atoms at rest. Vzz is the tensor's principal value of largest size. A coupling is the size of eQVzz/h, for the isotope's tabulated quadrupole moment Q (Stone, IAEA, INDC(NDS)-0833, 2021).", "Spin–orbit coupling is left out, which can move the gradients at and beside In. In our tests it moved some heavy elements' by next to nothing, and Bi's in Bi₂Se₃ by over half.", "The gradients are those of the magnetic state, whose order, uneven filling of the orbitals or slight distortion can give a site a gradient or an asymmetry that the structure's symmetry forbids. Where it makes a site's atoms differ, the largest is given. An NQR line leaves out the hyperfine field of that order, which would split it.", "The remaining notes are on the crystal's structure and ground state.", "r²SCAN can give a metal moments that are too large, or that the real one lacks, and can choose the wrong order."], "caution": "The crystal's structure or ground state is in some doubt; see the notes after the results.", "structure": {"cell": {"a": 8.648}, "sites": [["Mn", "2a", 0, 0, 0], ["In", "24g", 0, 0.1863, 0.3074]], "relaxed_in": "r²SCAN", "starting_structure": "a guess, made by putting other elements into another crystal's structure, and relaxing or resizing it with learned potentials"}, "values": {"sites": {"Mn": {"Vzz_1e21_V_per_m2": 0.0}, "In": {"Vzz_1e21_V_per_m2": 3.65, "asymmetry": 0.69, "Vzz_axis": "along ⟨110⟩", "isotope": "115In", "quadrupole_coupling_size_MHz": 68.1, "highest_NQR_line_MHz": 10.9}}}, "ground_state": {"method": "r²SCAN", "program": "dft", "energy_above_hull_meV_per_atom": 12, "magnetic_order": "antiferromagnetic", "kind_of_order_is_decided_in_this_method": false}, "notes_on_the_results": {"notes": ["By Löwdin's projections, In's p orbital along the axis of Vzz holds 0.58 electrons, and the two across it 0.63 each on average. These counts move charge from anions to cations, so they compare only between sites with like neighbours, and to about 0.03 electron. In our tests an imbalance of under 0.2 electron followed the gradient poorly.", "The remaining notes are on the crystal's structure and ground state.", "The magnetic order is undecided, since the orders that were compared may have ended in different structures or states."]}, "run_times": {"this_property": ["r²SCAN single point with electric field gradients, 2 runs (26 atoms, spin-polarised): 21 s (5×5×5 k-mesh) and 38 s (250 k-points) on 16 vCPUs (AMD EPYC).", "r²SCAN single point (26 atoms, 128 k-points, spin-polarised): 52 s on 16 vCPUs (AMD EPYC).", "Together these used 30 vCPU-minutes."]}}